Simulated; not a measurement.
{"formula": "GeSi3O8", "space_group": "P3_221", "property": "Seebeck coefficient against doping and temperature", "of": {"carriers": "holes"}, "method": {"name": "Boltzmann equation at a constant relaxation time, on HSE06's bands with spin–orbit coupling, as our own script fitted them to its levels and r²SCAN's", "program": "The DFT code and BoltzTraP2 26.3.1", "known_error": "In our only tests with gaps over 1 eV in r²SCAN, on three oxides and TiCoSb, whose gaps reach 2.2 eV, it fell short of all 14 measured coefficients, typically by a third. Our checks add no k-points between the lines that a note describes, so a value can occasionally be off by several times what they show, above all where many bands cross near an edge, as in a supercell."}, "notes": ["Each mass is that of one parabolic band with as many holes and the same conductivity or Seebeck coefficient.", "The values without an axis are for grains of all orientations side by side.", "While one sign of carrier conducts, the coefficient depends on how the relaxation time changes with energy, and not on its length. The second set of values has scattering in proportion to the density of states, which in doped crystals missed measurements by more, nearly always falling short, and sometimes had the wrong sign.", "Doping only moves the Fermi level in the static crystal's bands, which is crude at 10²¹ per cm³. Phonon drag and polarons are left out, and whether the crystal can be so doped or so heated isn't calculated.", "The remaining notes are on the crystal's structure and ground state.", "The gap in r²SCAN is typically 20 to 30% too narrow, by our tests."], "caution": "Some of these results are doubtful; see the notes after them.", "values": {"net_doping_per_cm3": [1e+18, 1e+19, 1e+20, 1e+21], "seebeck_coefficient_microvolt_per_K": {"300 K": [783, 585, 388, 201], "600 K": [852, 653, 455, 257], "900 K": [883, 685, 486, 288]}, "seebeck_coefficient_with_scattering_by_density_of_states_microvolt_per_K": {"300 K": [728, 530, 335, 159], "600 K": [828, 630, 432, 239], "900 K": [877, 679, 481, 285]}, "seebeck_coefficient_by_axis_microvolt_per_K": {"a": {"300 K": [780, 582, 386, 203], "600 K": [865, 666, 468, 272], "900 K": [896, 698, 500, 301]}, "c": {"300 K": [784, 586, 389, 200], "600 K": [846, 648, 449, 251], "900 K": [878, 679, 481, 282]}}, "conductivity_over_relaxation_time_1e18_per_ohm_m_s": {"300 K": [0.0026, 0.026, 0.25, 2.4], "600 K": [0.002, 0.02, 0.2, 1.9], "900 K": [0.0017, 0.017, 0.17, 1.6]}, "conductivity_over_relaxation_time_by_axis_1e18_per_ohm_m_s": {"a": {"300 K": [0.0011, 0.011, 0.1, 0.95], "600 K": [0.00086, 0.0086, 0.086, 0.84], "900 K": [0.00077, 0.0077, 0.077, 0.76]}, "c": {"300 K": [0.0056, 0.056, 0.55, 5.2], "600 K": [0.0042, 0.042, 0.42, 4.0], "900 K": [0.0034, 0.034, 0.34, 3.3]}}, "fermi_level_below_the_valence_band_top_eV": {"300 K": [-0.18, -0.12, -0.06, 0.01], "600 K": [-0.41, -0.29, -0.17, -0.04], "900 K": [-0.65, -0.47, -0.3, -0.11]}, "conductivity_mass_in_electron_masses": {"300 K": [11, 11, 11, 12], "600 K": [14, 14, 14, 15], "900 K": [17, 17, 17, 17]}, "seebeck_mass_in_electron_masses": {"300 K": [9.4, 9.4, 9.5, 9.7], "600 K": [8.0, 8.0, 8.0, 7.8], "900 K": [6.8, 6.8, 6.8, 6.7]}, "highest_power_factor_over_relaxation_time_1e10_W_per_m_K2_s": {"300 K": 9.5, "600 K": 13, "900 K": 13}, "doping_at_that_power_factor_per_cm3": {"300 K": 1e+21, "600 K": 1e+21, "900 K": 1e+21}, "seebeck_coefficient_at_that_power_factor_microvolt_per_K": {"300 K": 201, "600 K": 257, "900 K": 288}, "gap_of_these_bands_eV": 6.97}, "structure": {"cell": {"a": 9.877, "c": 5.465}, "sites": [["Ge", "3a", 0.2359, 0, "2/3"], ["Si", "3a", 0.7296, 0, "2/3"], ["Si", "6c", 0.232, 0.5026, 0.6811], ["O", "6c", 0.0582, 0.8527, 0.5585], ["O", "6c", 0.0658, 0.3701, 0.5717], ["O", "6c", 0.1408, 0.7072, 0.2306], ["O", "6c", 0.2095, 0.6407, 0.7957]], "relaxed_in": "r²SCAN", "starting_structure": "an ordered model of a disordered alloy, made by putting other elements into a structure from the Materials Project or the Crystallography Open Database and relaxing it with the learned potential PET-OMat"}, "ground_state": {"method": "r²SCAN", "program": "dft", "energy_above_hull_meV_per_atom": 22, "magnetic_order": "none"}, "notes_on_the_results": {"notes": ["The holes are so heavy that they may hop rather than move in bands, which the calculation assumes.", "The bands are r²SCAN's, corrected by a fit to HSE06's own levels at 33 k-points. Near the edges the fit misses a point that is left out of it by about 2 meV, on average.", "The bands have a gap of 6.97 eV, against a gap of 5.75 eV in r²SCAN with spin–orbit coupling.", "Within 0.3 eV of their top, the valence bands have maxima at K (one valley), at M (one valley, with one spin, 0.04 eV lower), at M (3 valleys, with one spin, 0.04 eV lower), at Γ (one valley, 0.08 eV lower) and further off at other points. Valleys with a barrier of under 15 meV between them count as one. Where the coupling parts the spins, a valley that is named for a point may lie beside it. Where two bands cross, the interpolation can make the crossing look like a valley.", "The sums count the calculated bands' states within 1.2 eV of the band edges, with BoltzTraP2's limit on the Fermi function's argument (fd._FD_XMAX) set to 60. For the second set, our script finds the mean squared velocity at each energy in bins of 0.005 meV, on up to eight randomly shifted k-meshes.", "BoltzTraP2 interpolated the bands from 248 k-points that symmetry leaves distinct, and misses further points near the edges by about 1 meV. The crystal's lattice planes lie up to 8.6 Å apart, so each k-point near a band edge was put on a line of 16 across the zone, at right angles to those planes. As a check, the sums were repeated with lines of half as many, with other random shifts. That changes the given tables of Seebeck coefficients and conductivities by 2% or less, with a coefficient's size taken as at least 86 μV/K and at most 500.", "The highest power factor is sought among the dopings of 10¹⁷ to 10²¹ per cm³ that give the coefficient the carriers' own sign, and leave the Fermi level within 0.5 eV of the gap. At 300, 600 and 900 K it is still rising at one of those limits."]}, "run_times": {"this_property": ["r²SCAN+SOC single point with band energies, 7 runs (36 atoms, 36 k-points): from 26 s (bands at 3 k-points) to 7.5 min (bands at 70 k-points) on 16 vCPUs, summing to 21 min.", "Gaussian-process model of a hybrid's correction to the bands, 3 runs: 1 to 2 s each on 4 vCPUs (AMD EPYC), summing to 4 s.", "HSE06+SOC single point with band energies, 4 runs (36 atoms, 9 k-points, light settings): from 3.5 min (bands at 6 k-points) to 5.9 min (bands at 9 k-points) on 32 vCPUs (AMD EPYC), summing to 17 min.", "BoltzTraP2, band interpolation and Boltzmann transport, 2 runs (36 atoms, 46 bands): 97 s (114 irreducible k-points) and 1.8 min (248 irreducible k-points) on 4 vCPUs (Intel Xeon).", "BoltzTraP2, band interpolation and search for valleys (36 atoms, 46 bands, 42 irreducible k-points): 5 s on 4 vCPUs (Intel Xeon).", "Together these used 15 vCPU-hours."]}}